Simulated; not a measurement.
{"material": "A free film of antipolar orthorhombic (Pbca) ZrO2 with (100) faces, 6 layers of cations thick, at its crystal's own lattice, with 2 × (NH3 taken up) on each face of the cell", "series": ["A free film of antipolar orthorhombic (Pbca) ZrO2 with (100) faces, 6 layers of cations thick, at its crystal's own lattice, with both faces ended alike. What changes is the ending.", "A free film of ZrO2 with faces that come from the fluorite cube's {100}, 6 layers of cations thick, at its crystal's own lattice, with 2 × (NH3 taken up) on each face of the cell. What changes is the phase and its face.", "A free film of a compound in the phase antipolar orthorhombic (Pbca) with (100) faces, 6 layers of cations thick, at its crystal's own lattice, with 2 × (NH3 taken up) on each face of the cell. What changes is the compound.", "A free film of antipolar orthorhombic (Pbca) ZrO2 with (100) faces, 6 layers of cations thick, at its crystal's own lattice, with n × (NH3 taken up) on each face of the cell. What changes is the number n."], "method": "Plane-wave PAW DFT in VASP 6.6.1, with static nuclei and a 600 eV cutoff, on a neutral periodic film of Zr12O24H12N4 with 14 Å of vacuum and a dipole correction. It was cut from the crystal's r²SCAN+rVV10 structure (indexed on a cell of 10.068, 5.263 and 5.085 Å at 90.0°, 90.0° and 90.0°), with a face of 5.085 × 5.263 Å at 90.0°. Energies are on a 2×2 k-mesh that is shifted off Γ. Levels are on a 2×2 one with Γ, which can miss a band's edge, and so are HSE06's energies, as differences from r²SCAN+rVV10's. One-shot HSE06 is HSE06's energy and levels on r²SCAN+rVV10's orbitals, without self-consistency. There is no vibrational energy, substrate or electrode. The learned potential PET-MAD, with an electrostatic term of ours, relaxed 738 arrangements of a face on 1 cut of the crystal, with the inside held, and then 29 whole films. It also relaxed 3 starts made from the forms that like films take at another thickness or strain, in a smaller cell or in a like compound. With steps from PET-MAD, r²SCAN+rVV10 relaxed 1 structure. No larger cell was searched, and no other phase unless this film or a like one fell into it. Every atom was free, with no symmetry. The other functionals' values are single points on that structure and on its crystal's. By our own marks, a film keeps its phase if at most a twentieth of its middle layers' bonds break, as few are new, and as vectors they lie within 0.35 Å of the crystal's on average. A bond that moves by over 1.2 Å counts as broken.", "known_errors": ["r²SCAN+rVV10's adsorption energies of water, with no vibrations, against 10 heats measured on oxides' powders: 39% off on average (our mark is 25%), and 10 are too large in size; the changes between them are 59% off (mark 50%), and 26 of 33 go the right way. This missed our marks.", "r²SCAN+rVV10's adsorption energies of water and ammonia, with no vibrations, against 6 from thermal desorption off single faces of TiO2 and MgO: 24% off on average (our mark is 25%), and 5 are too large in size; the changes between them are 40% off (mark 50%), and 6 of 6 go the right way. This met our marks.", "r²SCAN+rVV10's surface energies with water, against 7 measured on powders: 62% off on average (our mark is 25%), and 0 are too large in size; the changes between them are 92% off (mark 50%), and 13 of 17 go the right way. This missed our marks.", "The crystals' ionisation energies in HSE06, one-shot or self-consistent, against 9 from photoemission on oxides and GaN: 7% off on average (our mark is 10%), and 3 are too large in size; the changes between them are 71% off (mark 50%), and 24 of 27 go the right way. This missed our marks.", "A search with twice the effort, from another seed, found a lower form, by over 0.02 J/m², in 3 of 34 films with an ending or moved ions that keep their phase. The largest gain was 0.09 J/m², or 8% of their mean surface energy.", "The records give the forms so found, but a film with no such start may have missed as much.", "With hydrogen on the faces, the levels depend on which of several nearly tied arrangements is lowest. In 33 of our first 94 watered films with several forms, those within 0.1 eV of each other differed by over 0.5 eV in the vacuum's step, and by up to 1.9 eV, or 30% of an ionisation energy.", "In PBEsol, Quantum ESPRESSO's energies for each area differ from VASP's by 1.1% on average, in 82 of our bare films.", "On average over the 319 of our bare ZrO2 films that had both, one-shot HSE06 differs from self-consistent HSE06 by 0.2% in the energy for each area, +0.05 eV (+0.6%) in the ionisation energy and +0.12 eV (+2.4%) in the gap."], "doubts": ["Some of these results are doubtful; see the notes after them."], "thickness_at_the_crystal's_density_nm": 1.51, "r²SCAN+rVV10_phase": "Of the 40 bonds that its middle has as cut, it has broken 0, and it has made 0 new. As vectors they lie 0.02 Å from the crystal's. The coordination there is 6.9. So it keeps its phase.", "energies": {"about": "The film's energy over that of its crystal and the gases, for the area of its two faces, so it's their mean. The cell takes up 4 NH3, as free molecules at 0 K.", "surface_energy_J_per_m2": {"r²SCAN+rVV10": 0.494, "r²SCAN": 0.485, "PBEsol": 0.327, "LDA": 0.047, "one-shot HSE06": 0.589, "HSE06": 0.582, "spread_as_percent_of_the_main_value": 110}, "the_compound's_usual_phase": "monoclinic (P2₁/c)", "the_film's_energy_over_that_phase's_crystal_and_the_gases_meV_per_cation": {"r²SCAN+rVV10": 158.5, "r²SCAN": 174.8, "PBEsol": 132.2, "LDA": 39.5, "one-shot HSE06": 218.6, "HSE06": 217.1}, "its_own_crystal's_part_of_that_meV_per_cation": {"r²SCAN+rVV10": 21.0, "r²SCAN": 39.8, "PBEsol": 41.0, "LDA": 26.4, "one-shot HSE06": 54.5, "HSE06": 55.1}, "coverage": "7.47 × (NH3 taken up) per nm²", "energy_of_the_change_from_the_bare_film_eV": {"for": "each (NH3 taken up)", "r²SCAN+rVV10": -1.356, "r²SCAN": -1.164, "PBEsol": -1.168, "LDA": -1.589, "one-shot HSE06": -0.974, "HSE06": -0.977, "methods_agree_on_the_sign": "yes"}}, "r²SCAN+rVV10_stress": {"about": "The film's stress beyond its crystal's, as the mean of its two faces. It's positive where a face would shrink, and x is along the cell's first axis.", "surface_stress_N_per_m": {"xx": -1.61, "yy": -0.64, "xy": 0.0}}, "levels_eV": {"the_top's_vacuum_over_the_bottom's": {"r²SCAN+rVV10": 0.0, "r²SCAN": 0.0, "PBEsol": 0.0, "LDA": 0.0, "HSE06": 0.0}, "about_the_edges": "Against the vacuum beside each face. The film's own edges are its last filled and first empty levels, wherever in the film they lie. The crystal's edges are those of the bulk, placed by the mean potential at the middle layers' cations, so they leave out surface states and confinement.", "the_film's_own_edges": {"r²SCAN+rVV10": {"top": {"ionisation_energy": 4.65, "electron_affinity": 0.46}, "bottom": {"ionisation_energy": 4.65, "electron_affinity": 0.46}, "gap": 4.2}, "one-shot HSE06": {"top": {"ionisation_energy": 5.4, "electron_affinity": 0.57}, "bottom": {"ionisation_energy": 5.4, "electron_affinity": 0.57}, "gap": 4.83}, "HSE06": {"top": {"ionisation_energy": 5.32, "electron_affinity": 0.58}, "bottom": {"ionisation_energy": 5.32, "electron_affinity": 0.58}, "gap": 4.74}}, "the_crystal's_edges": {"r²SCAN+rVV10": {"top": {"ionisation_energy": 4.65, "electron_affinity": 0.3}, "bottom": {"ionisation_energy": 4.65, "electron_affinity": 0.3}, "gap": 4.35}, "one-shot HSE06": {"top": {"ionisation_energy": 5.41, "electron_affinity": -0.17}, "bottom": {"ionisation_energy": 5.41, "electron_affinity": -0.17}, "gap": 5.57}, "HSE06": {"top": {"ionisation_energy": 5.33, "electron_affinity": -0.15}, "bottom": {"ionisation_energy": 5.33, "electron_affinity": -0.16}, "gap": 5.48}}, "change_in_the_crystal's_ionisation_energy_from_the_bare_film_as_the_faces'_mean": {"r²SCAN+rVV10": -3.12, "one-shot HSE06": -3.11, "HSE06": -3.2, "methods_agree_on_the_sign": "yes"}}, "r²SCAN+rVV10_structure": {"about": "Coordinations are Hoppe's effective ones, with their weighted bond lengths. An anion's charge is Bader's, with its hydrogens'. A face's anions are those down to 1.2 Å under its outer layer of cations.", "space_group_within_0.05_A": "P2_1/c", "its_cut_leaves_two_like_faces": true, "the_crystal": {"coordination": 6.8, "bond_A": 2.151, "bader_charge_e": 2.68, "anions": ["8 O on 3 cations at 2.12 Å, -1.33 e", "8 O on 4 cations at 2.19 Å, -1.35 e"]}, "layers_of_cations_from_the_top": {"coordination": [6.6, 6.8, 6.9, 6.9, 6.8, 6.6], "bond_A": [2.155, 2.147, 2.152, 2.152, 2.147, 2.155], "bader_charge_e": [2.62, 2.67, 2.68, 2.68, 2.67, 2.62]}, "spacings_between_them_A": [2.292, 2.711, 2.322, 2.711, 2.292], "their_changes_from_the_crystal's_percent": [-1.4, 0.1, -0.1, 0.1, -1.4], "each_face's_anions_and_any_foreign_ones_inside": {"top": ["2 NH3 on 1 cation at 2.37 Å, +0.03 e", "2 O on 2 cations at 2.06 Å, -1.30 e", "2 O on 4 cations at 2.22 Å, -1.36 e"], "bottom": ["2 NH3 on 1 cation at 2.37 Å, +0.03 e", "2 O on 2 cations at 2.06 Å, -1.30 e", "2 O on 4 cations at 2.22 Å, -1.36 e"]}, "cell_A": [[5.085, 0.0, 0.0], [0.0, 5.263, 0.0], [0.0, 0.0, 32.0]], "fractional_positions": {"H": "0.6609 0.9757 0.7809; 0.1608 0.5240 0.7809; 0.5583 0.7048 0.7584; 0.0583 0.7949 0.7584; 0.3937 0.9812 0.7510; 0.8936 0.5185 0.7510; 0.1073 0.4812 0.2490; 0.6072 0.0186 0.2490; 0.9426 0.2048 0.2416; 0.4425 0.2949 0.2416; 0.8401 0.4757 0.2191; 0.3400 0.0240 0.2191", "N": "0.5750 0.8969 0.7555; 0.0749 0.6028 0.7555; 0.9260 0.3969 0.2445; 0.4259 0.1029 0.2445", "O": "0.6032 0.3672 0.7234; 0.1033 0.1323 0.7234; 0.5010 0.7682 0.6657; 0.0009 0.7314 0.6657; 0.4998 0.2438 0.6482; 0.9998 0.2558 0.6482; 0.8720 0.8750 0.5914; 0.3721 0.6247 0.5914; 0.3693 0.1231 0.5657; 0.8693 0.3767 0.5657; 0.0022 0.7613 0.5072; 0.5022 0.7384 0.5072; 0.4985 0.2613 0.4928; 0.9984 0.2384 0.4928; 0.1314 0.6230 0.4343; 0.6314 0.8767 0.4342; 0.6287 0.3750 0.4086; 0.1287 0.1247 0.4086; 0.0009 0.7439 0.3518; 0.5009 0.7558 0.3518; 0.9998 0.2683 0.3343; 0.4998 0.2315 0.3343; 0.8976 0.8674 0.2766; 0.3977 0.6325 0.2766", "Zr": "0.2582 0.4431 0.6926; 0.7582 0.0565 0.6926; 0.2487 0.9592 0.6210; 0.7487 0.5403 0.6210; 0.7467 0.0357 0.5363; 0.2467 0.4640 0.5363; 0.2540 0.9641 0.4637; 0.7540 0.5358 0.4637; 0.2520 0.4593 0.3790; 0.7520 0.0404 0.3790; 0.7426 0.5566 0.3073; 0.2426 0.9431 0.3073"}}, "notes_on_the_results": {"doubts": ["The first empty level of the film lies so near the vacuum's that it may be a state of the vacuum.", "The bare film that its change counts from is only metastable, 0.33 J/m² over one that has left the phase, in r²SCAN+rVV10."]}, "run_times": ["a crystal's r²SCAN+rVV10 relaxation in VASP, with steps from PET-MAD, 2 runs (12 to 24 atoms): 274 to 554 s each on 16 vCPUs (AMD EPYC).", "a search of the faces with the learned potential PET-MAD, 5 runs (36 to 52 atoms): 247 to 404 s each on 16 vCPUs (AMD EPYC, Intel Xeon).", "a film's r²SCAN+rVV10 relaxation in VASP, with steps from PET-MAD, 5 runs (36 to 52 atoms): 351 to 1,278 s each on 16 vCPUs (AMD EPYC, Intel Xeon).", "relaxations with the learned potential PET-MAD, 8 runs (36 to 52 atoms): 37 to 71 s each on 8 vCPUs (AMD EPYC, Intel Xeon).", "a film's single points in VASP, in r²SCAN+rVV10, r²SCAN, PBEsol and the LDA, with Bader's charges by critic2, 2 runs (36 to 52 atoms): 702 to 707 s each on 16 vCPUs (AMD EPYC).", "a film's one-shot HSE06 single point in VASP, after one in r²SCAN+rVV10, 2 runs (36 to 52 atoms): 458 to 485 s each on 16 vCPUs (AMD EPYC, Intel Xeon).", "a film's HSE06 single point in VASP, after one in r²SCAN+rVV10, 2 runs (36 to 52 atoms): 2,006 to 2,618 s each on 32 vCPUs (AMD EPYC, Intel Xeon).", "a crystal's single points in VASP, in r²SCAN+rVV10, r²SCAN, PBEsol and the LDA, with Bader's charges by critic2 (24 atoms): 333 s on 8 vCPUs (AMD EPYC).", "a crystal's one-shot HSE06 single point in VASP, after one in r²SCAN+rVV10, 2 runs (24 atoms): 216 to 330 s each on 16 vCPUs (AMD EPYC).", "a crystal's HSE06 single point in VASP, after one in r²SCAN+rVV10, 3 runs (12 to 24 atoms): 1,148 to 4,087 s each on 32 vCPUs (AMD EPYC).", "a crystal's single points in VASP, in r²SCAN+rVV10, r²SCAN, PBEsol and the LDA, with Bader's charges by critic2, 2 runs (12 to 24 atoms): 179 to 523 s each on 16 vCPUs (AMD EPYC).", "a crystal's one-shot HSE06 single point in VASP, after one in r²SCAN+rVV10 (12 atoms): 197 s on 8 vCPUs (AMD EPYC).", "a molecule's r²SCAN+rVV10 relaxation in VASP, and its single points in the other functionals (4 atoms): 344 s on 16 vCPUs (Intel Xeon)."]}